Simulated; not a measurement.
{"material": "amorphous Sb₃₇Ge₃₁Te₂₇Se₅", "nominal_atomic_percent": {"Ge": 31.0, "Sb": 37.0, "Se": 5.0, "Te": 27.0}, "how_its_cells_were_made": "A learned potential (a NEP) cooled 6 melts of about 100 atoms (starting temperature 1200 K) at 0.7 K/ps, under 0.3 GPa, and another, PET-MAD, annealed them. VASP, in r²SCAN+rVV10 without spin, then relaxed each glass's atoms and volume at 0 K. The melts were cooled under a load, which was chosen to bring six trial glasses near their measured densities. So fast a quench leaves more disorder than a real glass has, and the composition may really crystallise or unmix.", "cell": "Number 6 of 6. One cell's values scatter about the glass's.", "atoms_in_the_cell": {"Ge": 32, "Sb": 38, "Se": 5, "Te": 28}, "structure": {"method": "A learned potential's quench, last relaxed in r²SCAN+rVV10 by our DFT code.", "cubic_cell_side_angstrom": 14.702, "positions_angstrom": {"Ge": [[1.12, 13.12, 8.27], [8.95, 0.12, 0.2], [3.71, 3.11, 8.57], [1.74, 13.1, 12.31], [0.87, 13.12, 5.81], [11.28, 0.85, 0.23], [13.54, 12.93, 1.68], [2.12, 9.54, 4.2], [8.46, 13.94, 2.5], [1.03, 6.8, 14.67], [14.38, 4.87, 8.7], [10.15, 4.48, 9.24], [8.2, 3.13, 2.9], [4.26, 1.72, 10.59], [8.84, 13.2, 13.04], [9.24, 10.79, 13.71], [10.39, 2.2, 3.79], [8.03, 7.32, 12.96], [7.52, 6.9, 10.55], [10.51, 7.81, 13.25], [3.55, 0.23, 6.29], [12.5, 13.57, 3.88], [2.39, 13.05, 0.03], [10.18, 14.47, 4.18], [8.5, 5.98, 5.81], [7.47, 7.96, 6.94], [14.26, 7.77, 6.26], [7.16, 5.21, 3.91], [1.28, 6.0, 3.45], [3.4, 7.36, 3.36], [7.89, 11.01, 5.26], [2.7, 9.53, 13.08]], "Sb": [[6.67, 4.43, 9.98], [14.27, 0.6, 4.83], [14.09, 10.44, 1.0], [13.38, 11.67, 5.65], [2.32, 10.55, 0.92], [9.41, 9.76, 7.21], [14.04, 9.5, 3.82], [4.28, 3.36, 1.84], [11.6, 3.34, 5.85], [8.84, 3.81, 0.37], [6.81, 12.7, 7.12], [6.34, 0.19, 9.38], [12.65, 13.62, 10.19], [7.6, 10.91, 9.27], [4.82, 14.08, 0.59], [10.84, 6.63, 4.56], [5.91, 8.43, 9.05], [0.16, 0.76, 9.13], [9.89, 6.71, 1.79], [10.85, 9.29, 0.77], [4.3, 11.27, 6.96], [9.8, 13.16, 10.53], [7.1, 7.26, 2.19], [14.05, 11.83, 11.95], [0.49, 10.76, 9.45], [3.02, 12.16, 4.46], [9.16, 0.94, 9.12], [8.98, 3.58, 7.0], [2.35, 7.06, 10.17], [4.18, 0.76, 3.07], [1.81, 0.97, 11.54], [6.66, 5.61, 14.56], [10.0, 13.78, 6.76], [12.5, 11.25, 8.47], [12.48, 4.26, 14.44], [12.37, 0.82, 7.05], [8.11, 11.32, 2.55], [6.92, 0.92, 3.9]], "Se": [[3.49, 13.5, 8.47], [11.92, 13.26, 14.66], [12.21, 1.98, 2.14], [3.24, 7.08, 0.9], [12.28, 2.01, 13.1]], "Te": [[0.78, 4.23, 13.99], [5.36, 11.37, 2.08], [7.19, 1.75, 14.0], [1.76, 2.21, 7.05], [4.18, 7.42, 12.31], [1.92, 8.9, 6.73], [12.01, 5.92, 12.22], [12.45, 3.38, 9.75], [13.95, 6.89, 1.9], [5.94, 9.2, 5.12], [10.72, 9.92, 11.66], [5.6, 1.97, 7.03], [0.1, 5.25, 5.58], [8.97, 3.39, 11.32], [0.7, 14.68, 1.19], [11.03, 9.42, 4.49], [13.38, 7.36, 8.73], [4.07, 5.75, 8.22], [1.51, 3.59, 2.43], [3.34, 1.81, 14.27], [6.45, 13.28, 12.05], [9.92, 7.09, 9.42], [1.26, 4.54, 10.9], [4.73, 4.76, 4.71], [6.9, 9.63, 13.4], [3.38, 11.28, 11.27], [4.94, 3.71, 12.17], [0.34, 8.33, 12.62]]}}, "density": {"method": "The volume that VASP's r²SCAN+rVV10 gave after the learned potential's quench.", "known_error": "It was about 4% under the measured density in 32 chalcogenide glasses and films.", "g_per_cm3": 5.71}, "thermal_conductivity": {"method": "Calculated by the harmonic theory of Allen and Feldman, in r²SCAN+rVV10 without spin, by our plane-wave PAW DFT code. That relaxed the cell's atoms again at its volume, to 0.003 eV/Å, and found its force constants by perturbation theory, at 300 eV and Γ. They were interpolated to 4×4×4 wavevectors. The long-ranged forces of the Born charges are left out in this cell, where the filled and empty levels at that k-point, which may be a defect's, lie within 0.5 eV, and the levels there are smeared by 0.05 eV. A mode's diffusivity sums its couplings to the others by the heat flux, and we gave that sum's delta function a Gaussian's standard deviation of 0.32 meV, which is four spacings of the lower half of the modes. The modes have Bose–Einstein statistics, and the structure is frozen at every temperature. Anharmonicity, the long free paths of sound waves, any electrons' heat and a film's interfaces are left out.", "known_error": "It usually reads low, and it failed its check on changes. For about 35 chalcogenide glasses and films at room temperature, it gave a median of about 0.75 of the measured value, and 0.6 to 1.15 for eight in ten. Most bulk selenides read about 0.7, as did Ge₂Sb₂Te₅, the best-measured film, while one laboratory's films and two Te-rich glasses mostly read high. It followed the changes among bulk Ge–Ga–Se glasses, but among like tellurides it did worse than assuming none. Other temperatures are unchecked, and many such glasses soften or crystallise below 600 K.", "at_300_k_w_per_m_k": 0.164, "along_x_y_and_z_at_300_k_w_per_m_k": [0.154, 0.168, 0.168], "by_temperature_w_per_m_k": {"100 K": 0.153, "150 K": 0.159, "200 K": 0.162, "250 K": 0.163, "300 K": 0.164, "400 K": 0.164, "500 K": 0.165, "600 K": 0.165}}, "run_times": ["r²SCAN+rVV10 relaxation, perturbation theory and Allen–Feldman sums in our DFT code (103 atoms): 3,380 s on 16 vCPUs (AMD EPYC)."]}